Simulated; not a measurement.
{"material": "amorphous SiO₂/largely crystalline HfO₂ with an oxide layer of 50% In and 50% Ti", "family": "dipole layers between amorphous silica and largely crystalline hafnia", "design": {"dopant": "In", "codopant": "Ti", "share": 50}, "added_cations_1e14_per_cm2": {"In": 3.63, "Ti": 3.63}, "method": "Learned potentials made this structure. NEP89 quenched the two films, and PET-MAD relaxed them, and then, with every mass set to 25 u, melted the middle of the stack at 5000 K, held it at 3200 K for 4.5 ps, cooled it to 1400 K in 9 ps and then to 100 K, and relaxed it. r²SCAN at 500 eV (PAW, Γ point, dipole correction) then relaxed it for up to 12 steps, towards 0.12 eV/Å. Atoms tagged 0 stayed where the potentials put them, and those tagged 2 moved as one body. The undoped stacks' and crystalline oxides' values were calculated beforehand in the DFT code, with the same PAW files. A threshold shift is the vacuum step of a blank, which is the same stack with a layer of HfO₂, less this stack's.", "check_against_measurements": "This method missed its check: for six elements, differences between mean shifts were 0.32 V off, where 0.25 was allowed and predicting no change gives 0.44. That supports a large change's direction, and not its size. The other quantities are unchecked. No measured shift was compared for In. Measured with Ti alone, in other stacks: about +0.25 V for 1 nm of its oxide (Maeng et al., Applied Physics Letters 96, 082905, 2010).", "limits": "There is no silicon channel, gate metal or fixed charge, and the layer was put at the interface by hand. The potentials have no explicit long-range electrostatics. PET-MAD's energies favour large dipoles more than r²SCAN's do, so it probably exaggerates differences between layers. The slab's free faces can set its gap. The melt's height is fixed by an assumed volume for each oxide, which the added thickness mostly repeats.", "note": "This is one small glass. Its step scatters from glass to glass by 0.6 to 1.2 V, depending on the layer, so only the mean of many is a prediction. A state's shares are as the DFT code divides it among the atoms, and another division would give other shares.", "zero_of_the_shifts": "The blank only adds HfO₂ to HfO₂, which should shift nothing, yet its vacuum step lies 0.26 ± 0.05 V from that of the stack with no layer, for an unknown cause. So the zero of these shifts is unsure by about that much, and those from the blank were mostly more negative than the measured ones. This layer's mean shift is negative from the blank and positive from the stack with no layer, so the calculation doesn't show which way it moves a threshold.", "threshold_shift_of_all_cells_V": {"mean": -0.048, "standard_error": 0.059, "cells": 126, "mean_from_the_stack_with_no_layer": 0.223}, "r2SCAN": {"vacuum_step_hafnia_less_silica_eV": -1.071, "slab_gap_eV": 2.888, "highest_filled_state_shares": {"O": 0.95, "Si": 0.0, "Hf": 0.04, "In": 0.0, "Ti": 0.01}, "lowest_empty_state_shares": {"O": 0.21, "Si": 0.0, "Hf": 0.03, "In": 0.04, "Ti": 0.72}, "threshold_shift_V": -0.195, "largest_force_left_eV_per_angstrom": 0.065, "dopants": {"In": {"effective_coordination_number": 4.94, "oxygen_bond_angstrom": 2.139, "share_of_its_oxygens_on_Si": 0.62, "share_of_its_oxygens_on_Hf": 0.38}, "Ti": {"effective_coordination_number": 4.41, "oxygen_bond_angstrom": 1.885, "share_of_its_oxygens_on_Si": 0.33, "share_of_its_oxygens_on_Hf": 0.61}}, "Si_O_Si_bridges": 40, "oxygens_on_one_Si": 16, "O_O_bonds": 0}, "structure_from_the_learned_potentials": {"cell_angstrom": [10.5, 10.5, 29.0], "elements": "O O Si O O O O O O Si Si O Si Si Si O O O Si O O O Si O O O Si Si O O Si O O O Si O Si O O Si O O O O O Si O Si O Si Si O O Si Si Si O O O O O Si O O O O Si Si O O O O Hf O O Hf Hf O O Hf O O O Hf O O O O O O O O O Hf O O O Hf Hf O O Hf O Hf O O Hf O Hf O Hf O O O Hf O Hf Hf O O O O O Hf Hf O Hf Hf Hf Hf O O O O O O Hf O O O O Hf O O O In O Ti Ti O O Ti O Ti O O In O O O In O O O O In", "tags": "0111101110000010111110111110000101101110001000100110001101101110110101012112212111112221121122221122211112222121211112222211211211111122112222221111111111111111111111", "positions_angstrom": [[4.499, 5.243, 8.058], [2.009, 2.964, 9.798], [4.652, 5.998, 15.407], [4.364, 8.646, 12.042], [5.328, 7.27, 16.292], [5.368, 9.921, 7.888], [7.877, 0.43, 14.699], [0.561, 1.21, 11.687], [2.093, 7.775, 10.844], [0.792, 3.009, 8.709], [7.914, 2.068, 6.434], [8.447, 5.785, 8.568], [2.76, 0.124, 5.694], [0.438, 2.083, 5.924], [7.698, 5.865, 9.969], [2.792, 8.955, 5.281], [2.075, 5.124, 11.612], [7.185, 9.49, 11.588], [1.542, 6.62, 11.894], [7.554, 7.454, 10.171], [1.72, 7.372, 13.293], [0.823, 3.657, 5.539], [3.693, 8.193, 10.677], [6.082, 0.916, 9.925], [3.778, 9.028, 18.599], [8.438, 1.167, 10.93], [9.608, 3.47, 13.905], [3.788, 9.513, 8.082], [1.086, 4.467, 7.99], [6.609, 2.054, 5.429], [2.963, 7.455, 6.111], [4.41, 6.866, 10.093], [4.731, 3.863, 5.804], [3.078, 5.95, 15.721], [4.789, 5.373, 9.625], [4.02, 1.155, 5.275], [2.714, 3.735, 11.039], [10.265, 10.088, 15.787], [9.72, 8.957, 10.652], [8.201, 5.135, 7.111], [9.337, 1.757, 5.681], [6.716, 5.608, 6.542], [0.434, 2.657, 14.533], [8.079, 3.522, 7.138], [2.84, 0.066, 7.313], [6.01, 0.874, 8.304], [6.336, 5.077, 9.824], [5.057, 2.26, 5.962], [9.622, 5.495, 6.34], [9.773, 2.036, 11.138], [6.982, 0.576, 11.237], [3.342, 8.028, 7.588], [1.396, 0.926, 5.234], [5.08, 5.308, 6.529], [9.04, 9.778, 14.751], [9.234, 5.939, 12.379], [7.493, 1.018, 7.625], [2.012, 0.159, 20.123], [8.23, 8.436, 15.243], [1.676, 6.366, 6.128], [4.144, 4.188, 10.486], [6.36, 0.55, 14.148], [10.01, 2.802, 9.702], [4.261, 6.503, 5.731], [3.582, 9.469, 9.679], [10.474, 6.519, 11.562], [0.707, 5.04, 6.478], [8.337, 8.423, 11.199], [0.707, 1.94, 7.506], [9.471, 3.03, 12.366], [5.08, 1.998, 7.575], [6.288, 1.079, 12.609], [9.054, 4.82, 22.227], [4.509, 0.812, 17.386], [6.289, 2.831, 17.366], [3.802, 2.234, 23.333], [7.302, 2.235, 23.335], [3.224, 3.116, 17.508], [5.551, 6.183, 23.708], [7.408, 7.35, 16.809], [0.414, 9.074, 18.412], [5.949, 7.604, 19.806], [9.258, 9.582, 20.177], [6.849, 2.21, 19.287], [0.298, 8.957, 21.951], [9.055, 3.378, 23.757], [3.802, 8.956, 21.948], [1.015, 4.379, 16.911], [5.627, 10.292, 20.105], [3.806, 6.235, 21.749], [7.316, 6.067, 15.139], [2.807, 2.744, 12.326], [7.296, 8.955, 21.95], [9.046, 10.069, 22.234], [7.3, 6.236, 21.749], [9.047, 0.935, 23.707], [0.608, 6.17, 18.587], [10.024, 4.369, 18.61], [5.55, 10.073, 22.237], [7.306, 3.706, 21.941], [2.051, 3.376, 23.751], [0.258, 0.45, 19.236], [2.047, 4.315, 20.146], [3.722, 4.079, 19.293], [9.2, 5.65, 20.13], [0.302, 6.237, 21.748], [5.554, 4.823, 22.226], [5.55, 0.938, 23.714], [0.299, 7.48, 23.337], [6.676, 9.146, 17.457], [3.8, 7.481, 23.337], [3.387, 5.994, 18.412], [9.046, 8.624, 23.762], [5.466, 4.879, 20.109], [3.872, 0.461, 19.373], [0.979, 7.489, 16.398], [7.317, 9.308, 19.36], [0.3, 2.233, 23.331], [2.05, 6.181, 23.704], [3.804, 3.705, 21.939], [2.05, 0.934, 23.704], [0.298, 0.986, 21.748], [9.618, 9.609, 13.297], [7.203, 5.917, 19.6], [7.296, 7.48, 23.338], [0.116, 2.371, 18.436], [7.297, 4.299, 16.126], [2.05, 10.068, 22.232], [3.839, 7.396, 19.777], [0.063, 7.52, 19.897], [9.704, 5.124, 13.682], [8.988, 4.786, 17.061], [1.973, 7.76, 20.301], [5.196, 4.464, 15.634], [3.808, 0.986, 21.75], [2.05, 8.624, 23.76], [1.47, 2.438, 16.62], [4.771, 2.307, 19.596], [7.297, 0.986, 21.751], [0.302, 3.706, 21.937], [5.547, 8.627, 23.766], [2.054, 4.82, 22.226], [9.05, 6.183, 23.706], [5.553, 3.38, 23.752], [8.319, 7.356, 12.586], [3.343, 8.563, 13.81], [8.345, 7.564, 18.672], [1.832, 6.028, 17.056], [4.712, 2.38, 16.401], [1.6, 0.591, 17.526], [5.543, 1.654, 14.987], [1.938, 1.691, 13.491], [2.884, 9.221, 15.739], [1.161, 9.278, 16.661], [8.092, 3.676, 19.34], [7.943, 0.709, 18.801], [4.73, 9.31, 16.669], [8.315, 3.219, 14.8], [4.791, 6.708, 13.913], [2.81, 1.963, 15.139], [6.631, 7.704, 13.849], [5.611, 9.574, 14.438], [8.364, 5.158, 11.269], [6.705, 5.653, 17.711], [2.185, 10.401, 13.215], [0.646, 9.609, 11.962]]}, "structure_after_r2SCAN": {"cell_angstrom": [10.5, 10.5, 29.0], "elements": "O O Si O O O O O O Si Si O Si Si Si O O O Si O O O Si O O O Si Si O O Si O O O Si O Si O O Si O O O O O Si O Si O Si Si O O Si Si Si O O O O O Si O O O O Si Si O O O O Hf O O Hf Hf O O Hf O O O Hf O O O O O O O O O Hf O O O Hf Hf O O Hf O Hf O O Hf O Hf O Hf O O O Hf O Hf Hf O O O O O Hf Hf O Hf Hf Hf Hf O O O O O O Hf O O O O Hf O O O In O Ti Ti O O Ti O Ti O O In O O O In O O O O In", "tags": "0111101110000010111110111110000101101110001000100110001101101110110101012112212111112221121122221122211112222121211112222211211211111122112222221111111111111111111111", "positions_angstrom": [[4.499, 5.243, 8.058], [2.005, 2.966, 9.8], [4.453, 6.263, 15.404], [4.31, 8.756, 12.05], [5.107, 7.563, 16.26], [5.368, 9.921, 7.888], [7.72, 0.654, 14.564], [0.432, 1.389, 11.74], [2.025, 7.906, 10.874], [0.792, 3.009, 8.709], [7.914, 2.068, 6.434], [8.447, 5.785, 8.568], [2.76, 0.124, 5.694], [0.438, 2.083, 5.924], [7.667, 5.986, 9.938], [2.792, 8.955, 5.281], [1.892, 5.217, 11.493], [7.082, 9.624, 11.571], [1.464, 6.728, 11.897], [7.524, 7.585, 10.091], [1.704, 7.38, 13.33], [0.823, 3.657, 5.539], [3.63, 8.283, 10.695], [6.007, 0.998, 9.906], [3.56, 9.396, 18.564], [8.325, 1.329, 10.948], [9.451, 3.671, 13.91], [3.788, 9.513, 8.082], [1.086, 4.467, 7.99], [6.609, 2.054, 5.429], [2.963, 7.455, 6.111], [4.323, 6.953, 10.084], [4.731, 3.863, 5.804], [2.875, 6.23, 15.712], [4.736, 5.465, 9.627], [4.02, 1.155, 5.275], [2.631, 3.839, 11.022], [10.058, 10.368, 15.706], [9.61, 9.139, 10.6], [8.201, 5.135, 7.111], [9.337, 1.757, 5.681], [6.716, 5.608, 6.542], [0.289, 2.886, 14.522], [8.079, 3.522, 7.138], [2.84, 0.066, 7.313], [6.01, 0.874, 8.304], [6.287, 5.222, 9.859], [5.057, 2.26, 5.962], [9.622, 5.495, 6.34], [9.656, 2.205, 11.159], [6.876, 0.715, 11.239], [3.342, 8.028, 7.588], [1.396, 0.926, 5.234], [5.08, 5.308, 6.529], [8.864, 9.99, 14.664], [9.13, 6.135, 12.38], [7.493, 1.018, 7.625], [1.759, 0.54, 20.05], [8.022, 8.676, 15.161], [1.676, 6.366, 6.128], [4.072, 4.312, 10.52], [6.171, 0.778, 14.106], [9.988, 2.884, 9.7], [4.261, 6.503, 5.731], [3.545, 9.529, 9.667], [10.381, 6.759, 11.614], [0.707, 5.04, 6.478], [8.244, 8.569, 11.158], [0.707, 1.94, 7.506], [9.305, 3.195, 12.38], [5.08, 1.998, 7.575], [6.108, 1.252, 12.548], [8.804, 5.254, 22.165], [4.3, 1.133, 17.348], [6.097, 3.112, 17.314], [3.553, 2.668, 23.271], [7.053, 2.668, 23.273], [3.012, 3.432, 17.438], [5.302, 6.617, 23.646], [7.198, 7.633, 16.752], [0.184, 9.393, 18.336], [5.722, 7.983, 19.737], [9.022, 9.95, 20.112], [6.624, 2.501, 19.258], [0.049, 9.391, 21.889], [8.805, 3.812, 23.695], [3.552, 9.39, 21.886], [0.768, 4.692, 16.846], [5.423, 10.711, 20.029], [3.557, 6.668, 21.687], [7.075, 6.322, 15.089], [2.7, 2.904, 12.351], [7.047, 9.389, 21.888], [8.797, 10.503, 22.172], [7.051, 6.67, 21.687], [8.798, 1.368, 23.645], [0.368, 6.493, 18.542], [9.791, 4.691, 18.559], [5.3, 10.507, 22.175], [7.057, 4.14, 21.879], [1.802, 3.81, 23.689], [0.012, 0.782, 19.132], [1.806, 4.654, 20.065], [3.482, 4.438, 19.216], [8.949, 5.962, 20.079], [0.053, 6.671, 21.686], [5.305, 5.256, 22.164], [5.301, 1.372, 23.652], [0.049, 7.914, 23.275], [6.478, 9.456, 17.376], [3.551, 7.914, 23.275], [3.129, 6.355, 18.359], [8.797, 9.058, 23.7], [5.181, 5.309, 20.053], [3.634, 0.834, 19.317], [0.733, 7.796, 16.329], [7.09, 9.648, 19.284], [0.051, 2.667, 23.269], [1.8, 6.615, 23.642], [3.555, 4.139, 21.877], [1.801, 1.368, 23.642], [0.049, 1.42, 21.686], [9.492, 9.728, 13.242], [6.958, 6.275, 19.545], [7.047, 7.914, 23.276], [-0.107, 2.699, 18.332], [7.111, 4.585, 16.112], [1.8, 10.502, 22.17], [3.605, 7.747, 19.712], [-0.164, 7.867, 19.819], [9.573, 5.314, 13.684], [8.753, 5.237, 17.044], [1.738, 8.123, 20.225], [4.983, 4.722, 15.635], [3.558, 1.42, 21.688], [1.8, 9.057, 23.698], [1.267, 2.753, 16.565], [4.541, 2.685, 19.528], [7.048, 1.42, 21.689], [0.053, 4.14, 21.875], [5.298, 9.061, 23.704], [1.804, 5.254, 22.164], [8.801, 6.617, 23.644], [5.303, 3.814, 23.69], [8.165, 7.51, 12.539], [3.195, 8.732, 13.805], [8.111, 7.894, 18.63], [1.583, 6.341, 16.998], [4.535, 2.686, 16.345], [1.362, 0.896, 17.443], [5.385, 1.902, 14.946], [1.801, 1.848, 13.486], [2.685, 9.483, 15.707], [0.96, 9.584, 16.596], [7.874, 3.958, 19.264], [7.737, 1.043, 18.712], [4.531, 9.631, 16.628], [8.178, 3.461, 14.85], [4.613, 6.906, 13.893], [2.633, 2.169, 15.11], [6.425, 7.934, 13.752], [5.422, 9.817, 14.405], [8.347, 5.313, 11.241], [6.447, 5.956, 17.674], [2.064, 10.542, 13.169], [0.524, 9.783, 11.914]]}, "run_times": ["melt and quench of 2 cells with the learned potential PET-MAD, 64 runs (166 atoms): 2,006 to 6,057 s each on 4 vCPUs (AMD EPYC, Intel Xeon).", "r²SCAN relaxation, 127 runs (166 atoms): 87 to 971 s each on 16 vCPUs (AMD EPYC, Intel Xeon).", "HSE06 single point, 4 runs (166 atoms): 554 to 1,938 s each on 16 vCPUs (AMD EPYC, Intel Xeon)."]}